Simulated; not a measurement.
{"formula": "EuAl2Se2S2", "space_group": "Cccm", "property": "Mössbauer parameters", "of": {"nucleus": "151Eu"}, "method": {"name": "r²SCAN+rVV10", "program": "dft", "known_error": "In our tests its isomer shifts missed 26 measured ones by 1.3 mm/s on average, of a range of 14."}, "notes": ["The parameters are for atoms at rest. Velocities are for the γ ray of 21.54 keV. The coupling is eQVzz, for the ground level's tabulated quadrupole moment Q of +903 mb (Stone, IAEA, INDC(NDS)-0833, 2021).", "The isomer shift is against EuF₃, from the density at the nucleus by a straight line that is fitted to the measured shifts of 26 sites. It spreads the shifts of Eu(II) about half as widely again as they are measured. For Eu(III) it has held only in oxides and a fluoride. Beside Cl and Br, r²SCAN left that ion partly divalent, and its shift 4 mm/s too low. We haven't compared this nucleus's calculated couplings with measured ones.", "Spin–orbit coupling is left out, which can move the gradients at and beside Eu. In our tests it moved some heavy elements' by next to nothing, and Bi's in Bi₂Se₃ by over half.", "The gradients are those of the magnetic state, whose order, uneven filling of the orbitals or slight distortion can give a site a gradient or an asymmetry that the structure's symmetry forbids.", "The line was fitted to shifts from −13.6 to +0.8 mm/s, so one outside that range may be further off.", "The remaining notes are on the crystal's structure and ground state.", "r²SCAN can make the volume of a compound of divalent Eu 5% too small.", "r²SCAN puts europium's filled 4f states too high, so the real gap may be much wider than r²SCAN's.", "r²SCAN+rVV10 can choose the wrong magnetic order, or give one to a crystal that really has none."], "caution": "The crystal's structure or ground state is in some doubt; see the notes after the results.", "structure": {"cell": {"a": 6.085, "b": 10.509, "c": 10.647}, "sites": [["Eu", "4a", 0, 0, 0.25], ["Al", "8l", 0.0076, 0.2621, 0], ["Se", "8k", 0.25, 0.25, 0.3303], ["S", "8l", 0.2302, 0.0871, 0]], "relaxed_in": "r²SCAN+rVV10", "starting_structure": "a calculated one, made by putting other elements into a structure from the Materials Project or the Crystallography Open Database and relaxing it with the learned potential PET-OMat"}, "values": {"sites": {"Eu": {"isomer_shift_mm_per_s": -13.9, "quadrupole_coupling_mm_per_s": 8.25, "Vzz_1e21_V_per_m2": 6.57, "asymmetry": 0.28, "Vzz_axis": "along a"}}}, "ground_state": {"method": "r²SCAN+rVV10", "program": "dft", "energy_above_hull_meV_per_atom": 6, "magnetic_order": "ferromagnetic", "kind_of_order_is_decided_in_this_method": false}, "notes_on_the_results": {"notes": ["No hyperfine field is given, since in our tests at Eu and Gd its contact part was 3 to 8 times the whole measured field.", "The remaining notes are on the crystal's structure and ground state.", "The magnetic order is undecided, since the lowest states are too close to rank with confidence.", "The gap depends on the order: in r²SCAN+rVV10 and on the same k-points, another state, with opposed spins and no net moment, has a gap that is 0.19 eV wider."]}, "run_times": {"this_property": ["r²SCAN+rVV10 single point with electric field gradients (14 atoms, 120 k-points, spin-polarised): 31 s on 16 vCPUs (Intel Xeon)."]}}